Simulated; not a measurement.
{"formula": "RaYF5", "space_group": "C2/c", "property": "spin–orbit splittings at the band edges", "method": {"name": "r²SCAN with spin–orbit coupling", "program": "dft", "known_error": "In our tests on 11 semiconductors with no atom heavier than tellurium, r²SCAN's split-off energies were typically 5% under the measured ones (in Carrier and Wei, arXiv:cond-mat/0403409), while its gaps are usually too narrow, and its spin splittings have had only one test against measurement (Sakano et al., arXiv:1205.3005)."}, "notes": ["The bands, and so the gap, were made self-consistent with spin–orbit coupling, with no atom moved.", "The crystal has an inversion, which with time reversal keeps every level twofold, so no band's spins are split.", "The remaining notes are on the crystal's structure and ground state.", "Nearly all the compounds of Ra from which the hull is built are copies of like elements' compounds, so a missing competing phase is likelier than usual.", "The gap of a halide in r²SCAN is typically 25 to 35% too narrow, by our tests."], "values": {"r²SCAN_gap_without_the_coupling_eV": 7.82, "r²SCAN_gap_with_the_coupling_eV": 7.78, "valence_top_at": "Γ", "conduction_bottom_at": "Γ", "valence_spin_splitting_meV": 0, "valence_spin_splitting_coefficient_α_eV_Å": 0, "conduction_spin_splitting_meV": 0, "conduction_spin_splitting_coefficient_α_eV_Å": 0}, "structure": {"cell": {"a": 4.498, "b": 16.413, "c": 5.966, "beta": 92.36}, "sites": [["Ra", "4e", 0, 0.1709, 0.25], ["Y", "4e", 0, 0.4275, 0.25], ["F", "4e", 0, 0.885, 0.25], ["F", "8f", 0.0123, 0.3192, 0.0167], ["F", "8f", 0.2232, 0.4672, 0.5888]], "relaxed_in": "r²SCAN", "starting_structure": "a guess, made by putting other elements into another crystal's structure, with its cell estimated from like compounds, by learned potentials and a fit to DFT's volumes"}, "ground_state": {"method": "r²SCAN", "program": "dft", "energy_above_hull_meV_per_atom": 7, "magnetic_order": "none"}, "notes_on_the_results": {"notes": ["Without the coupling, neither edge is a threefold level that lies clear of the other bands, so no split-off energy is given."]}, "run_times": {"this_property": ["r²SCAN+SOC single point with band energies (14 atoms, 40 k-points, with a search for the band edges over many further k-points): 5.8 min on 16 vCPUs (Intel Xeon)."]}}